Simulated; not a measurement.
{"formula": "Mn4Al11", "space_group": "P-1", "property": "plasma frequency and Fermi velocity", "method": {"name": "r²SCAN", "program": "The DFT code and BoltzTraP2 26.3.1", "known_error": "In our tests on 28 metals, its plasma frequencies missed the measured ones by 13% in the median and were mostly too high, most of all in the magnets Fe and FeSn, at 1.7 and 2.6 times the measured."}, "notes": ["BoltzTraP2 interpolated the bands from 1540 irreducible k-points. The sums over the Fermi surface are at 300 K, without spin–orbit coupling. The plasma frequency is Drude's, unscreened. All electrons are taken to have one mean free path λ, which isn't calculated. Correlations that make electrons heavier are left out.", "These are the figures of the magnetic order that is given, and can change much with that order.", "The remaining notes are on the crystal's structure and ground state.", "r²SCAN can give a metal moments that are too large, or that the real one lacks, and can choose the wrong order."], "structure": {"cell": {"a": 5.006, "b": 5.099, "c": 8.804, "alpha": 74.71, "beta": 87.98, "gamma": 79.9}, "sites": [["Mn", "2i", 0.3235, 0.8636, 0.5968], ["Mn", "2i", 0.3372, 0.6108, 0.1287], ["Al", "1a", 0, 0, 0], ["Al", "2i", 0.0659, 0.8442, 0.3179], ["Al", "2i", 0.154, 0.541, 0.8735], ["Al", "2i", 0.1602, 0.3003, 0.3778], ["Al", "2i", 0.4142, 0.3419, 0.6314], ["Al", "2i", 0.4764, 0.1054, 0.1274]], "relaxed_in": "r²SCAN", "starting_structure": "a measured one from the Crystallography Open Database"}, "values": {"plasma_frequency_eV": 2.45, "rms_fermi_velocity_1e5_m_per_s": 3.28, "resistivity_times_mean_free_path_1e-16_ohm_m2": 29.4, "lowest_plasma_frequency_eV": 1.88, "highest_plasma_frequency_eV": 2.91, "resistivity_times_mean_free_path_along_best_axis_1e-16_ohm_m2": 23.3, "resistivity_times_mean_free_path_along_worst_axis_1e-16_ohm_m2": 44.0, "spin_polarisation_of_current_percent": 2}, "ground_state": {"method": "r²SCAN", "program": "dft", "energy_above_hull_meV_per_atom": 9, "magnetic_order": "ferrimagnetic"}, "notes_on_the_results": {"notes": ["The plasma frequency is 2.91 eV at 11° from b, 2.45 at 42° from c and 1.88 at 44° from the normal to the bc plane, with a root mean square of 2.45.", "The resistivity times λ is 23.3 × 10⁻¹⁶ Ω m² at 11° from b, 27.4 at 42° from c and 44.0 at 43° from the normal to the bc plane, with a harmonic mean of 29.4.", "The mean plasma frequency is 1.75 eV for the majority spin and 1.72 eV for the minority spin, which add in squares. In these sums the two spins have 0.17 and 0.14 states per eV and atom, with root-mean-square velocities of 3.17 and 3.40 × 10⁵ m/s. With one relaxation time, the current's spin polarisation is 2%, in favour of the majority spin."]}, "run_times": {"this_property": ["r²SCAN single point with band energies, 7 runs (15 atoms, 480 k-points, spin-polarised): from 70 s (bands at 190 k-points) to 3.1 min (bands at 320 k-points) on 16 vCPUs, summing to 16 min.", "BoltzTraP2, band interpolation and Boltzmann transport, 3 runs (15 atoms, 11 bands): from 3 s (190 irreducible k-points) to 13 s (1,540 irreducible k-points) on 4 vCPUs (AMD EPYC), summing to 20 s.", "Together these used 4.2 vCPU-hours."]}}